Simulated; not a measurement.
{"formula": "Y3TiFe8", "space_group": "R3m", "property": "magnetic moments under pressure", "method": {"name": "r²SCAN, from cells of slightly less and more volume with the shape and atoms relaxed, at 0 K", "program": "dft", "known_error": "In our tests of r²SCAN on three strongly magnetic metals, the net moment's fall with pressure was within 12% of the measured one in two of them, but three times too small in YFe₂, and in 29 crystals whose d ln m/d ln V was 1 or more, another meta-GGA found no magnetic order in half, and typically differed by a factor of two in the rest."}, "notes": ["The remaining notes are on the crystal's structure and ground state.", "r²SCAN puts the magnetic metals Cr, Fe and Co too low in energy beside many of their compounds, so one that has been made can seem unstable, most of all where that element is among its competing phases.", "r²SCAN can give a metal moments that are too large, or that the real one lacks, and can choose the wrong order."], "values": {"log_moment_slope_with_log_volume": 0.82, "hydrostatic_bulk_modulus_GPa": 111}, "structure": {"cell": {"a": 5.12, "c": 25.075}, "sites": [["Y", "3a", 0, 0, 0], ["Y", "3a", 0, 0, 0.1264], ["Y", "3a", 0, 0, 0.5038], ["Ti", "3a", 0, 0, 0.6276], ["Fe", "3a", 0, 0, 0.3137], ["Fe", "3a", 0, 0, 0.8142], ["Fe", "9b", 0.1663, 0.8337, 0.8994], ["Fe", "9b", 0.1679, 0.8321, 0.3949]], "relaxed_in": "r²SCAN", "starting_structure": "a calculated one from the Alexandria database"}, "ground_state": {"method": "r²SCAN", "program": "dft", "energy_above_hull_meV_per_atom": 47, "magnetic_order": "ferrimagnetic"}, "notes_on_the_results": {"notes": ["With 2% less and more volume (steps of 0.02 in ln V), and the shape and atoms relaxed, in the same magnetic order, the pressure changes by +2.32 and −2.13 GPa, which is a bulk modulus of 111 GPa. Each 1% of volume changes a by 0.34% and c by 0.32%.", "The integral of the spin density's size, which is 2.30 μB per atom, changes by −1.65% when squeezed and by +1.62% when stretched, so d ln m/d ln V is 0.82. The net moment changes by −0.058 and +0.051 μB per formula unit."]}, "run_times": {"this_property": ["r²SCAN relaxation in a fixed cell, 7 runs (12 atoms, 500 k-points, spin-polarised): from 36 s (1 step) to 1.8 min (4 steps) on 16 vCPUs (Intel Xeon), summing to 8.0 min."]}}